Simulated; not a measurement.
{"formula": "TiS2", "space_group": "R-3m", "property": "point defect", "of": {"defect": "N on S's site"}, "method": {"name": "HSE06 supercell at one k-point, with the atoms held where r²SCAN+rVV10 left them after a search in PBEsol, and corrected for its size", "program": "VASP 6.6.1, with our DFT code for the band gap and the permittivities, and pydefect 0.10.1 for the correction", "known_error": "Only two deep acceptors' levels were checked, which were 0.06 and 0.13 eV deeper than measured."}, "notes": ["Charges from +1 to −1 were calculated, in a supercell of 48 atoms whose images lie 10.1 Å apart. There, at one mean-value k-point, away from Γ, VASP relaxed eight defect structures with PBEsol, and then, with r²SCAN+rVV10, the best at each charge that the defect held. A relaxation stops, often at its first step in the second functional, once it is predicted to gain under 4 meV more in the first or 8 meV in the second, and that gain is counted. One that runs out of steps may have up to 50 meV left. The size correction (after Kumagai and Oba) uses a static permittivity of 6 to 130 by axis.", "Only the nearest neighbours are listed, so longer bonds may be left out.", "A shallow level's depth isn't the hybrid's own, since the model takes its mass and permittivity from the study in r²SCAN."], "caution": "Some of these results are doubtful; see the notes after them.", "values": {"host_band_gap_eV": 0.66, "stable_charges": [0, -1], "transition_levels": [{"charges": "0/-1", "above_valence_band_eV": 0.0, "below_conduction_band_eV": 0.66, "kind": "shallow acceptor"}]}, "structure": {"cell": {"a": 3.41, "c": 18.91}, "sites": [["Ti", "3a", 0, 0, 0], ["S", "6c", 0, 0, 0.4076]], "relaxed_in": "r²SCAN+rVV10", "starting_structure": "a calculated one from the Materials Project"}, "ground_state": {"method": "r²SCAN+rVV10", "program": "our DFT code", "energy_above_hull_meV_per_atom": 27, "magnetic_order": "none"}, "notes_on_the_results": {"notes": ["VASP then ran HSE06 on two of the defect's structures and on the perfect cell, with the atoms held. Those are the states that were stable in r²SCAN or might become so, and the hybrid hasn't tested any other charge. The valence-band top is the perfect cell's highest level, moved by r²SCAN's step from its k-point to the true top, and the gap of 0.7 eV is HSE06's by our DFT code.", "As the Fermi level rises through the gap, the defect's charge goes from 0 to −1. (0/−1) is shallow: no deeper state of its hole was found, and a hydrogen-like model with a calculated band mass of 0.26 free-electron masses binds it by under 0.01 eV. No positive state was found to be stable in the gap.", "Counting from the valence-band top, the study from r²SCAN+rVV10's energies, in the same gap, has (0/−1) shallow, under 0.01 eV from the valence-band top by a hydrogen-like model.", "At a charge of −1, it has 3 Ti at 1.92 Å, where S had 3 Ti at 2.42 Å, and lies 0.6 Å off the site.", "In HSE06 some of the charge is in a band at a charge of 0, so that state is left out.", "These further numbers aren't settled. A state at a charge of 0 isn't counted, since some of the charge is in a band. If it is counted, then by HSE06's own states, at 0 and −1, (0/−1) lies 0.35 eV inside the valence band. The energy of so spread a hole depends on the cell. At its one k-point, the perfect crystal's highest filled level lies 0.51 eV below the valence-band top, and the hole gains up to 0.13 eV by exchange with itself.", "The remaining notes are on the crystal's structure and ground state.", "The crystal's relaxation moved far from the starting structure.", "The crystal lies 27 meV per atom above another structure of this formula, one from the Materials Project in space group P-3m1.", "In r²SCAN+rVV10, a gap as narrow as this crystal's is often half the real one, or less."]}, "run_times": {"this_property": ["Our DFT code, r²SCAN single point, 2 runs (3 atoms): 5 s (196 k-points) and 6 s (722 k-points) on 4 vCPUs (AMD EPYC).", "Our DFT code, r²SCAN single point with band energies, 3 runs (3 atoms, 432 k-points): from 5 s (bands at 8 k-points) to 7 s (bands at 214 k-points) on 4 vCPUs (AMD EPYC), summing to 17 s.", "Our DFT code, HSE06 single point with band energies (3 atoms, 256 k-points, bands at 1 k-point): 15 s on 16 vCPUs (AMD EPYC).", "Our DFT code, HSE06 single point (3 atoms, 256 k-points): 9 s on 16 vCPUs (AMD EPYC).", "Our DFT code, r²SCAN DFPT Γ-point phonons, permittivity and Born charges with their ground state (3 atoms, 722 k-points, 3,136-point k-mesh for the density and further k-points of its own for the field's response): 26 s on 16 vCPUs (AMD EPYC).", "pydefect, finite-size charge corrections, 8 runs: 3 to 4 s each on 4 vCPUs (AMD EPYC), summing to 29 s.", "Its runs, timed or not, include those on the perfect crystal, and the semilocal search for the defect's structures."]}}